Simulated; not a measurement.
{"formula": "C6H16N6O6", "space_group": "P2_1/c", "property": "spin–orbit splittings at the band edges", "method": {"name": "r²SCAN with spin–orbit coupling", "program": "dft", "known_error": "In our tests on 11 semiconductors with no atom heavier than tellurium, r²SCAN's split-off energies were typically 5% under the measured ones (in Carrier and Wei, arXiv:cond-mat/0403409), while its gaps are usually too narrow, and its spin splittings have had only one test against measurement (Sakano et al., arXiv:1205.3005)."}, "notes": ["The bands, and so the gap, were made self-consistent with spin–orbit coupling, with no atom moved.", "The crystal has an inversion, which with time reversal keeps every level twofold, so no band's spins are split.", "Coordinates of k are in the reciprocal axes of the conventional cell.", "The remaining notes are on the crystal's structure and ground state.", "In a crystal of molecules, the gap in r²SCAN+rVV10 was typically 35 to 45% narrower than by G₀W₀ in our tests."], "caution": "The crystal's structure or ground state is in some doubt; see the notes after the results.", "structure": {"cell": {"a": 3.535, "b": 17.622, "c": 9.085, "beta": 98.59}, "sites": [["C", "4e", 0.0574, 0.0575, 0.0122], ["C", "4e", 0.1244, 0.5088, 0.61], ["C", "4e", 0.2709, 0.662, 0.0843], ["H", "4e", 0.05, 0.1901, 0.6139], ["H", "4e", 0.0975, 0.7336, 0.5037], ["H", "4e", 0.1893, 0.5695, 0.9488], ["H", "4e", 0.2766, 0.1503, 0.8608], ["H", "4e", 0.4212, 0.5518, 0.129], ["H", "4e", 0.4262, 0.1536, 0.2036], ["H", "4e", 0.4462, 0.7447, 0.2325], ["H", "4e", 0.5185, 0.1095, 0.7551], ["O", "4e", 0.135, 0.1267, 0.0272], ["O", "4e", 0.2803, 0.5192, 0.7417], ["O", "4e", 0.383, 0.1573, 0.7676], ["N", "4e", 0.1136, 0.7105, 0.9803], ["N", "4e", 0.2678, 0.5876, 0.0546], ["N", "4e", 0.4241, 0.6875, 0.217]], "relaxed_in": "r²SCAN+rVV10", "starting_structure": "a measured one from the Crystallography Open Database"}, "values": {"r²SCAN_gap_without_the_coupling_eV": 3.28, "r²SCAN_gap_with_the_coupling_eV": 3.28, "valence_top_at": "near k = (0.44, 0, −0.5)", "conduction_bottom_at": "near k = (0.5, 0, −0.33)", "valence_spin_splitting_meV": 0, "valence_spin_splitting_coefficient_α_eV_Å": 0, "conduction_spin_splitting_meV": 0, "conduction_spin_splitting_coefficient_α_eV_Å": 0}, "ground_state": {"method": "r²SCAN+rVV10", "program": "dft", "energy_above_hull_meV_per_atom": 105, "magnetic_order": "none"}, "notes_on_the_results": {"notes": ["Without the coupling, neither edge is a threefold level that lies clear of the other bands, so no split-off energy is given.", "The remaining notes are on the crystal's structure and ground state.", "Its volume ends 8% smaller and its cell's a ends 7% shorter than in the measured structure from which it began. The calculation leaves out thermal and zero-point expansion."]}, "run_times": {"this_property": ["r²SCAN single point, 2 runs (68 atoms): 11 s (88 k-points) and 14 s (20 k-points) on 16 vCPUs.", "r²SCAN single point with band energies, 2 runs (68 atoms, 20 k-points): 8 s (bands at 18 k-points) and 11 s (bands at 42 k-points) on 16 vCPUs (AMD EPYC).", "r²SCAN+SOC single point with band energies (68 atoms, 20 k-points, with a search for the band edges over many further k-points): 36 s on 16 vCPUs (Intel Xeon).", "Together these used 21 vCPU-minutes."]}}